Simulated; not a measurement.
{"formula": "Ba3Se", "space_group": "R-3m", "property": "magnetic moments under pressure", "method": {"name": "r²SCAN+rVV10, from cells of slightly less and more volume with the shape and atoms relaxed, at 0 K", "program": "dft", "known_error": "In our tests of r²SCAN on three strongly magnetic metals, the net moment's fall with pressure was within 12% of the measured one in two of them, but three times too small in YFe₂, and in 29 crystals whose d ln m/d ln V was 1 or more, another meta-GGA found no magnetic order in half, and typically differed by a factor of two in the rest."}, "notes": ["The remaining notes are on the crystal's structure and ground state.", "r²SCAN+rVV10 can give a metal moments that are too large, or that the real one lacks, and can choose the wrong order."], "caution": "The crystal's structure or ground state is in some doubt; see the notes after the results.", "values": {"log_moment_slope_with_log_volume": null, "hydrostatic_bulk_modulus_GPa": null}, "structure": {"cell": {"a": 4.572, "c": 35.138}, "sites": [["Ba", "3a", 0, 0, 0], ["Ba", "6c", 0, 0, 0.2215], ["Se", "3b", 0, 0, 0.5]], "relaxed_in": "r²SCAN+rVV10", "starting_structure": "a calculated one from the Alexandria database"}, "ground_state": {"method": "r²SCAN+rVV10", "program": "dft", "energy_above_hull_meV_per_atom": 79, "magnetic_order": "antiferromagnetic"}, "notes_on_the_results": {"notes": ["Under pressure the cell has a strain that costs next to nothing, so no slope is given.", "The remaining notes are on the crystal's structure and ground state.", "In its magnetic order, a distortion strains the crystal by up to 0.4% and shifts atoms by up to 0.05 Å, which is averaged out in the structure that is given."]}, "run_times": {"this_property": ["r²SCAN+rVV10 relaxation in a fixed cell, 6 runs (16 atoms, 144 k-points, spin-polarised): from 2.0 min (3 steps) to 6.5 min (4 steps) on 16 vCPUs, summing to 27 min."]}}